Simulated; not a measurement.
{"material": "amorphous SiO₂/largely crystalline HfO₂ with an oxide layer of 50% Ba and 50% P", "family": "dipole layers between amorphous silica and largely crystalline hafnia", "design": {"dopant": "P", "codopant": "Ba", "share": 50}, "added_cations_1e14_per_cm2": {"Ba": 3.63, "P": 3.63}, "method": "Learned potentials made this structure. NEP89 quenched the two films, and PET-MAD relaxed them, and then, with every mass set to 25 u, melted the middle of the stack at 5000 K, held it at 3200 K for 4.5 ps, cooled it to 1400 K in 9 ps and then to 100 K, and relaxed it. r²SCAN at 500 eV (PAW, Γ point, dipole correction) then relaxed it for up to 12 steps, towards 0.12 eV/Å. Atoms tagged 0 stayed where the potentials put them, and those tagged 2 moved as one body. The undoped stacks' and crystalline oxides' values were calculated beforehand in the DFT code, with the same PAW files. A threshold shift is the vacuum step of a blank, which is the same stack with a layer of HfO₂, less this stack's. In trials with P alone, no chain of bonds joined the silica to the hafnia in 3 of 16 cells. The shift of such a cell is that of two separate faces with the oxide between them, and not of a bonded gate stack.", "check_against_measurements": "This method missed its check: for six elements, differences between mean shifts were 0.32 V off, where 0.25 was allowed and predicting no change gives 0.44. That supports a large change's direction, and not its size. The other quantities are unchecked. No measured shift was compared for Ba. No measured shift was compared for P.", "limits": "There is no silicon channel, gate metal or fixed charge, and the layer was put at the interface by hand. The potentials have no explicit long-range electrostatics. PET-MAD's energies favour large dipoles more than r²SCAN's do, so it probably exaggerates differences between layers. The slab's free faces can set its gap. The melt's height is fixed by an assumed volume for each oxide, which the added thickness mostly repeats.", "note": "This is one small glass. Its step scatters from glass to glass by 0.6 to 1.2 V, depending on the layer, so only the mean of many is a prediction. A state's shares are as the DFT code divides it among the atoms, and another division would give other shares.", "zero_of_the_shifts": "The blank only adds HfO₂ to HfO₂, which should shift nothing, yet its vacuum step lies 0.26 ± 0.05 V from that of the stack with no layer, for an unknown cause. So the zero of these shifts is unsure by about that much, and those from the blank were mostly more negative than the measured ones.", "threshold_shift_of_all_cells_V": {"mean": -0.84, "standard_error": 0.082, "cells": 128, "mean_from_the_stack_with_no_layer": -0.575}, "r2SCAN": {"vacuum_step_hafnia_less_silica_eV": -1.565, "slab_gap_eV": 4.07, "highest_filled_state_shares": {"Si": 0.04, "O": 0.94, "Hf": 0.0, "Ba": 0.02, "P": 0.0}, "lowest_empty_state_shares": {"Si": 0.0, "O": 0.39, "Hf": 0.61, "Ba": 0.0, "P": 0.0}, "threshold_shift_V": -0.267, "largest_force_left_eV_per_angstrom": 0.067, "dopants": {"Ba": {"effective_coordination_number": 6.43, "oxygen_bond_angstrom": 2.75, "share_of_its_oxygens_on_Si": 0.15, "share_of_its_oxygens_on_Hf": 0.69}, "P": {"effective_coordination_number": 3.94, "oxygen_bond_angstrom": 1.539, "share_of_its_oxygens_on_Si": 0.0, "share_of_its_oxygens_on_Hf": 0.69}}, "Si_O_Si_bridges": 47, "oxygens_on_one_Si": 2, "O_O_bonds": 0}, "structure_from_the_learned_potentials": {"cell_angstrom": [10.5, 10.5, 30.0], "elements": "Si O O O O Si O Si O O O O O O O O Si O O O O Si Si O Si Si Si Si O O O O O O O O O Si O O O Si Si O O O Si O Si Si Si Si O O Si O O O O O O O Si Si O O Si Si O Si O O Hf O O O Hf O O Hf O Hf Hf Hf O O O Hf Hf Hf O O O O O O O O O O O Hf O Hf Hf O O O Hf Hf O Hf O Hf O O O O O Hf Hf O O O O O Hf O O O O Hf Hf O Hf O O O O O O O Hf Hf Ba O P P O Ba Ba O O O P O O Ba O O P O O O O O", "tags": "1111100110011010000000000111011101111111110010011001101101101011000000012121111111212112121212121221222211211111112122222122211122122111222212221111111111111111111111", "positions_angstrom": [[2.453, 9.687, 11.026], [6.074, 4.036, 11.425], [8.399, 10.346, 12.968], [2.24, 8.049, 11.221], [3.876, 10.045, 10.325], [8.188, 0.898, 6.765], [1.486, 5.811, 5.116], [3.37, 1.666, 12.186], [0.013, 6.537, 11.827], [5.612, 6.841, 7.113], [10.018, 4.666, 8.375], [8.222, 3.406, 9.894], [8.778, 5.25, 13.684], [2.063, 1.444, 7.736], [8.734, 9.134, 10.437], [3.98, 1.221, 5.787], [5.26, 0.381, 6.358], [0.76, 6.857, 7.431], [5.217, 0.581, 7.959], [10.128, 4.132, 5.869], [8.543, 2.496, 7.092], [6.962, 6.324, 7.911], [1.515, 7.2, 6.025], [6.756, 0.891, 5.953], [4.861, 9.972, 9.067], [1.506, 6.582, 11.164], [9.675, 2.681, 10.222], [8.37, 1.413, 12.528], [9.312, 0.175, 5.791], [2.089, 2.611, 12.108], [8.114, 5.681, 11.212], [2.196, 5.311, 11.952], [3.102, 7.544, 6.239], [0.16, 9.32, 12.416], [4.414, 1.96, 10.907], [2.732, 0.155, 12.363], [6.278, 9.482, 9.698], [9.595, 3.864, 14.237], [1.388, 10.39, 10.013], [10.423, 1.863, 9.036], [6.529, 5.428, 9.209], [5.54, 2.586, 11.93], [1.259, 4.335, 5.829], [4.125, 8.691, 8.374], [1.492, 5.998, 9.656], [7.865, 5.227, 7.046], [2.407, 1.551, 6.106], [8.487, 7.777, 12.751], [9.013, 6.287, 12.386], [0.943, 5.465, 8.252], [9.067, 4.085, 7.124], [7.757, 9.173, 9.127], [6.848, 1.704, 12.164], [0.387, 9.993, 7.655], [9.138, 9.146, 12.033], [9.059, 2.456, 13.568], [1.448, 0.438, 5.41], [9.296, 1.474, 11.221], [4.504, 2.345, 13.211], [7.754, 7.709, 8.344], [0.126, 3.762, 10.991], [8.077, 10.421, 8.11], [7.232, 4.607, 10.414], [1.266, 3.972, 12.153], [0.643, 8.482, 5.473], [5.111, 9.277, 6.034], [0.287, 9.986, 6.032], [4.492, 8.036, 6.917], [2.027, 2.975, 5.372], [0.948, 0.635, 8.656], [1.867, 4.512, 7.333], [0.541, 4.142, 13.584], [8.449, 9.684, 23.345], [2.896, 2.475, 17.435], [4.568, 9.678, 24.832], [0.759, 1.736, 16.238], [9.894, 1.088, 20.649], [3.295, 0.843, 19.32], [2.483, 3.26, 15.138], [7.312, 5.996, 19.601], [5.73, 1.366, 18.889], [9.812, 2.499, 17.551], [0.615, 0.923, 24.442], [5.531, 8.134, 21.033], [7.334, 0.936, 23.062], [8.728, 6.081, 21.202], [7.491, 7.952, 20.103], [5.866, 0.93, 24.456], [4.556, 4.521, 20.7], [3.206, 6.169, 23.351], [0.781, 9.144, 20.652], [1.76, 9.671, 24.87], [5.202, 7.573, 19.026], [4.569, 6.172, 24.833], [0.646, 6.386, 20.491], [1.761, 6.168, 24.87], [8.589, 2.617, 21.194], [7.014, 6.184, 24.884], [1.764, 2.669, 24.869], [0.474, 3.831, 18.604], [4.619, 4.428, 22.868], [0.617, 7.921, 24.447], [4.615, 0.926, 22.87], [0.616, 4.421, 24.446], [4.759, 0.996, 20.753], [5.971, 6.079, 21.115], [4.572, 2.68, 24.825], [3.386, 6.297, 21.254], [2.084, 2.596, 19.53], [9.579, 8.028, 20.696], [7.954, 6.606, 17.614], [4.26, 0.816, 17.531], [2.776, 7.732, 18.487], [10.164, 4.558, 20.642], [9.862, 0.935, 22.858], [3.351, 2.646, 21.228], [9.866, 7.929, 22.863], [4.619, 7.92, 22.873], [9.819, 9.684, 24.817], [5.865, 4.431, 24.458], [8.452, 6.184, 23.351], [3.589, 9.243, 21.12], [7.337, 7.932, 23.066], [7.015, 2.682, 24.878], [7.011, 9.682, 24.875], [8.846, 9.874, 21.181], [2.209, 7.812, 20.481], [6.075, 10.009, 20.839], [2.088, 0.921, 23.054], [9.82, 6.179, 24.824], [5.962, 4.518, 19.11], [8.45, 2.685, 23.347], [3.205, 9.672, 23.353], [8.905, 8.517, 16.309], [7.167, 2.816, 19.542], [10.392, 6.524, 16.736], [9.863, 4.432, 22.862], [2.092, 7.919, 23.061], [7.336, 4.438, 23.067], [2.088, 4.42, 23.056], [0.527, 1.282, 18.914], [9.822, 2.68, 24.818], [5.868, 7.928, 24.46], [3.204, 2.672, 23.348], [7.39, 9.757, 18.217], [8.475, 1.182, 16.153], [2.259, 2.093, 16.019], [4.205, 7.834, 17.874], [9.695, 8.061, 18.624], [6.729, 5.298, 15.699], [0.002, 9.998, 14.819], [5.825, 2.757, 21.023], [5.973, 1.065, 16.384], [8.62, 1.429, 18.989], [9.302, 7.397, 17.271], [8.584, 4.391, 19.344], [4.396, 6.849, 16.749], [2.068, 5.275, 16.994], [0.672, 2.796, 21.016], [7.423, 3.0, 17.355], [7.168, 2.024, 16.133], [4.476, 9.303, 17.442], [6.849, 2.908, 14.96], [3.115, 4.343, 19.318], [9.575, 3.815, 15.839], [3.002, 0.757, 15.779]]}, "structure_after_r2SCAN": {"cell_angstrom": [10.5, 10.5, 30.0], "elements": "Si O O O O Si O Si O O O O O O O O Si O O O O Si Si O Si Si Si Si O O O O O O O O O Si O O O Si Si O O O Si O Si Si Si Si O O Si O O O O O O O Si Si O O Si Si O Si O O Hf O O O Hf O O Hf O Hf Hf Hf O O O Hf Hf Hf O O O O O O O O O O O Hf O Hf Hf O O O Hf Hf O Hf O Hf O O O O O Hf Hf O O O O O Hf O O O O Hf Hf O Hf O O O O O O O Hf Hf Ba O P P O Ba Ba O O O P O O Ba O O P O O O O O", "tags": "1111100110011010000000000111011101111111110010011001101101101011000000012121111111212112121212121221222211211111112122222122211122122111222212221111111111111111111111", "positions_angstrom": [[2.453, 9.718, 11.028], [6.128, 4.06, 11.431], [8.491, 10.419, 12.962], [2.287, 8.074, 11.203], [3.873, 10.08, 10.313], [8.188, 0.898, 6.765], [1.486, 5.811, 5.116], [3.42, 1.697, 12.15], [0.048, 6.59, 11.77], [5.612, 6.841, 7.113], [10.018, 4.666, 8.375], [8.267, 3.447, 9.907], [8.787, 5.348, 13.589], [2.063, 1.444, 7.736], [8.756, 9.19, 10.415], [3.98, 1.221, 5.787], [5.26, 0.381, 6.358], [0.76, 6.857, 7.431], [5.217, 0.581, 7.959], [10.128, 4.132, 5.869], [8.543, 2.496, 7.092], [6.962, 6.324, 7.911], [1.515, 7.2, 6.025], [6.756, 0.891, 5.953], [4.861, 9.972, 9.067], [1.548, 6.614, 11.133], [9.728, 2.725, 10.199], [8.427, 1.476, 12.501], [9.312, 0.175, 5.791], [2.147, 2.66, 12.116], [8.133, 5.773, 11.138], [2.244, 5.362, 11.937], [3.102, 7.544, 6.239], [0.229, 9.387, 12.353], [4.449, 2.011, 10.865], [2.759, 0.2, 12.348], [6.275, 9.469, 9.693], [9.591, 3.987, 14.156], [1.394, 10.41, 10.009], [10.433, 1.88, 9.007], [6.52, 5.423, 9.197], [5.594, 2.594, 11.901], [1.259, 4.335, 5.829], [4.125, 8.691, 8.374], [1.523, 6.005, 9.638], [7.865, 5.227, 7.046], [2.407, 1.551, 6.106], [8.533, 7.859, 12.697], [9.041, 6.376, 12.308], [0.943, 5.465, 8.252], [9.067, 4.085, 7.124], [7.758, 9.176, 9.123], [6.905, 1.706, 12.088], [0.387, 9.993, 7.655], [9.196, 9.222, 12.001], [9.081, 2.557, 13.524], [1.448, 0.438, 5.41], [9.383, 1.527, 11.218], [4.573, 2.313, 13.18], [7.754, 7.709, 8.344], [0.206, 3.803, 10.935], [8.077, 10.421, 8.11], [7.262, 4.644, 10.403], [1.316, 4.02, 12.123], [0.643, 8.482, 5.473], [5.111, 9.277, 6.034], [0.287, 9.986, 6.032], [4.492, 8.036, 6.917], [2.027, 2.975, 5.372], [0.948, 0.635, 8.656], [1.867, 4.512, 7.333], [0.551, 4.218, 13.523], [8.459, 9.921, 23.153], [2.93, 2.726, 17.263], [4.578, 9.914, 24.639], [0.802, 2.059, 16.046], [9.909, 1.309, 20.465], [3.312, 1.071, 19.123], [2.599, 3.556, 14.99], [7.339, 6.214, 19.406], [5.744, 1.577, 18.716], [9.832, 2.74, 17.413], [0.624, 1.16, 24.25], [5.536, 8.348, 20.843], [7.344, 1.172, 22.87], [8.749, 6.308, 21.002], [7.505, 8.17, 19.91], [5.876, 1.167, 24.264], [4.578, 4.757, 20.507], [3.216, 6.405, 23.159], [0.78, 9.391, 20.459], [1.77, 9.907, 24.678], [5.206, 7.821, 18.821], [4.579, 6.409, 24.641], [0.666, 6.626, 20.315], [1.771, 6.405, 24.678], [8.607, 2.853, 21.014], [7.024, 6.421, 24.692], [1.774, 2.906, 24.677], [0.499, 4.082, 18.453], [4.629, 4.665, 22.676], [0.627, 8.158, 24.254], [4.625, 1.162, 22.678], [0.626, 4.658, 24.253], [4.77, 1.212, 20.562], [5.995, 6.307, 20.922], [4.582, 2.917, 24.633], [3.418, 6.56, 21.057], [2.109, 2.83, 19.358], [9.581, 8.266, 20.501], [8.015, 6.837, 17.429], [4.273, 1.056, 17.334], [2.77, 7.982, 18.295], [10.184, 4.78, 20.457], [9.872, 1.172, 22.666], [3.364, 2.867, 21.041], [9.876, 8.166, 22.671], [4.629, 8.157, 22.681], [9.829, 9.921, 24.624], [5.875, 4.667, 24.266], [8.462, 6.421, 23.159], [3.589, 9.488, 20.933], [7.347, 8.169, 22.873], [7.024, 2.919, 24.686], [7.021, 9.919, 24.683], [8.851, 10.106, 20.994], [2.208, 8.064, 20.298], [6.081, 10.227, 20.676], [2.098, 1.158, 22.862], [9.83, 6.416, 24.632], [5.98, 4.75, 18.922], [8.46, 2.922, 23.155], [3.215, 9.908, 23.16], [8.85, 8.82, 16.148], [7.172, 3.034, 19.368], [10.417, 6.883, 16.45], [9.873, 4.669, 22.67], [2.102, 8.156, 22.869], [7.346, 4.674, 22.875], [2.098, 4.657, 22.864], [0.555, 1.518, 18.722], [9.832, 2.917, 24.626], [5.877, 8.165, 24.268], [3.214, 2.909, 23.155], [7.374, 9.987, 18.054], [8.491, 1.416, 16.024], [2.307, 2.381, 15.838], [4.196, 8.077, 17.68], [9.726, 8.32, 18.423], [6.719, 5.539, 15.574], [0.126, 10.208, 14.748], [5.833, 2.988, 20.844], [5.983, 1.305, 16.197], [8.636, 1.652, 18.826], [9.312, 7.688, 17.06], [8.6, 4.602, 19.151], [4.377, 7.086, 16.562], [2.036, 5.548, 16.827], [0.692, 3.017, 20.842], [7.397, 3.234, 17.192], [7.187, 2.256, 15.972], [4.461, 9.542, 17.237], [6.899, 3.143, 14.792], [3.132, 4.58, 19.143], [9.57, 4.042, 15.754], [3.007, 1.025, 15.578]]}, "run_times": ["melt and quench of 2 cells with the learned potential PET-MAD, 64 runs (166 atoms): 2,567 to 7,205 s each on 4 vCPUs (AMD EPYC, Intel Xeon).", "r²SCAN relaxation, 128 runs (166 atoms): 124 to 1,775 s each on 16 vCPUs (AMD EPYC, Intel Xeon).", "HSE06 single point, 4 runs (166 atoms): 391 to 830 s each on 16 vCPUs (AMD EPYC)."]}